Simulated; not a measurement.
{"formula": "C19H13NO", "space_group": "P-1", "property": "effective masses", "method": {"name": "r²SCAN+rVV10 without spin–orbit coupling or phonons, as the bare bands' conductivity masses, averaged over each edge's carriers at 300 K", "program": "The DFT code and BoltzTraP2 26.3.1"}, "notes": ["A carrier's mass is the harmonic mean over directions.", "The distance to the next band is the least at one k-point, among the states within 0.1 eV of the edge.", "A density-of-states mass gives the effective density of states at 300 K, and can lie under the conductivity mass where a band isn't parabolic.", "Values are capped at 50 mₑ. A heavier mass is only rough, and the interpolation's noise can make it far too light.", "Coordinates of k are in the reciprocal axes of the conventional cell.", "The remaining notes are on the crystal's structure and ground state.", "In a crystal of molecules, the gap in r²SCAN+rVV10 was typically 35 to 45% narrower than by G₀W₀ in our tests."], "values": {"electron_mass_mₑ": 27, "electron_masses_by_direction_mₑ": {"at 12° from c": 13, "at 19° from the normal to the bc plane": 36, "at 6° from the normal to the ac plane": "over 50"}, "electron_density_of_states_mass_mₑ": 11, "effective_density_of_conduction_states_at_300_K_per_cm3": 8.7e+20, "conduction_bottom_at": "zone-boundary point k = (0, 0, 0.5)", "distance_to_the_next_conduction_band_eV": 0.19, "hole_mass_mₑ": 16, "hole_masses_by_direction_mₑ": {"along a": 6.9, "at 14° from b": 28, "at 6° from the normal to the ab plane": "over 50"}, "hole_density_of_states_mass_mₑ": 11, "effective_density_of_valence_states_at_300_K_per_cm3": 8.6e+20, "valence_top_at": "zone-boundary point k = (0.5, 0, 0)", "distance_to_the_next_valence_band_eV": 0.11}, "structure": {"cell": {"a": 8.392, "b": 8.935, "c": 9.286, "alpha": 67.39, "beta": 78.17, "gamma": 77.56}, "sites": [["C", "2i", 0.0024, 0.179, 0.2967], ["C", "2i", 0.014, 0.9542, 0.7408], ["C", "2i", 0.0362, 0.2272, 0.8132], ["C", "2i", 0.0485, 0.3643, 0.8477], ["C", "2i", 0.1143, 0.9115, 0.2798], ["C", "2i", 0.143, 0.1831, 0.3489], ["C", "2i", 0.1619, 0.9512, 0.8014], ["C", "2i", 0.1643, 0.092, 0.8433], ["C", "2i", 0.181, 0.3636, 0.9147], ["C", "2i", 0.221, 0.6321, 0.2928], ["C", "2i", 0.227, 0.5375, 0.451], ["C", "2i", 0.2596, 0.9184, 0.3289], ["C", "2i", 0.273, 0.0524, 0.3621], ["C", "2i", 0.297, 0.0951, 0.9123], ["C", "2i", 0.3058, 0.2279, 0.9494], ["C", "2i", 0.3335, 0.5925, 0.1759], ["C", "2i", 0.3497, 0.4025, 0.493], ["C", "2i", 0.4536, 0.4555, 0.2189], ["C", "2i", 0.4631, 0.3617, 0.3768], ["H", "2i", 0.047, 0.5301, 0.1771], ["H", "2i", 0.1006, 0.7218, 0.7178], ["H", "2i", 0.138, 0.5714, 0.54], ["H", "2i", 0.155, 0.2859, 0.3784], ["H", "2i", 0.1875, 0.4704, 0.9408], ["H", "2i", 0.3251, 0.6698, 0.0536], ["H", "2i", 0.3612, 0.8189, 0.3387], ["H", "2i", 0.3561, 0.3309, 0.6166], ["H", "2i", 0.3867, 0.0573, 0.3973], ["H", "2i", 0.392, -0.0114, 0.9346], ["H", "2i", 0.4067, 0.2282, 1.0055], ["H", "2i", 0.44, 0.7427, 0.5934], ["H", "2i", 0.4574, 0.5792, 0.8693], ["O", "2i", 0.2778, 0.8358, 0.8176], ["N", "2i", 0.098, 0.7751, 0.2506]], "relaxed_in": "r²SCAN+rVV10", "starting_structure": "a measured one from the Crystallography Open Database"}, "ground_state": {"method": "r²SCAN+rVV10", "program": "dft", "energy_above_hull_meV_per_atom": 178, "magnetic_order": "none"}, "notes_on_the_results": {"notes": ["Electrons, whose edge lies at the zone-boundary point k = (0, 0, 0.5): 12.7 mₑ at 12° from c, 36.0 at 19° from the normal to the bc plane and 160 at 6° from the normal to the ac plane, with a harmonic mean of 26.6. Their density-of-states mass, with all bands and valleys, is 10.6 mₑ. At the edge's own wavevector, the next band lies 0.25 eV higher. Among the states within 0.1 eV of the edge, that vertical distance falls to about 0.19 eV.", "Holes, whose edge lies at the zone-boundary point k = (0.5, 0, 0): 6.90 mₑ along a, 27.7 at 14° from b and 120 at 6° from the normal to the ab plane, with a harmonic mean of 15.9. Their density-of-states mass, with all bands and valleys, is 10.5 mₑ. At the edge's own wavevector, the next band lies 0.24 eV lower. Among the states within 0.1 eV of the edge, that vertical distance falls to about 0.11 eV.", "The remaining notes are on the crystal's structure and ground state.", "Its volume ends 7% smaller than in the measured structure from which it began. The calculation leaves out thermal and zero-point expansion."], "on_the_method": {"known_error": "We have no test on crystals of molecules or on bands as narrow as its electrons' and holes', whose masses depend strongly on the functional, and whose real carriers often hop as small polarons."}}, "run_times": {"this_property": ["r²SCAN+rVV10 single point with band energies, 5 runs (68 atoms, 3×3×3 k-mesh): from 17 s (bands at 1 k-point) to 97 s (bands at 320 k-points) on 16 vCPUs, summing to 3.7 min.", "BoltzTraP2, band interpolation and Boltzmann transport (68 atoms, 4 bands, 198 irreducible k-points): 3 s on 4 vCPUs (AMD EPYC).", "Together these used 59 vCPU-minutes."]}}